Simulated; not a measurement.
{"material": "amorphous SiO₂/largely crystalline HfO₂ with an oxide layer of 50% Tc and 50% Y, at 3.6×10¹⁴ cations/cm²", "family": "thinner and thicker dipole layers between amorphous silica and largely crystalline hafnia", "design": {"dopant": "Tc", "codopant": "Y", "share": 50, "cations": 4}, "added_cations_1e14_per_cm2": {"Tc": 1.81, "Y": 1.81}, "method": "Learned potentials made this structure. NEP89 quenched the two films, and PET-MAD relaxed them, and then, with every mass set to 25 u, melted the middle of the stack at 5000 K, held it at 3200 K for 4.5 ps, cooled it to 1400 K in 9 ps and then to 100 K, and relaxed it. r²SCAN at 500 eV (PAW, Γ point, dipole correction) then relaxed it for up to 12 steps, towards 0.12 eV/Å. Atoms tagged 0 stayed where the potentials put them, and those tagged 2 moved as one body. The undoped stacks' and crystalline oxides' values were calculated beforehand in the DFT code, with the same PAW files. A threshold shift is the vacuum step of a blank, which is the same stack with a layer of HfO₂, less this stack's. In trials with Tc alone, at eight cations a cell, no chain of bonds joined the silica to the hafnia in 8 of 11 cells. The shift of such a cell is that of two separate faces with the oxide between them, and not of a bonded gate stack. The blank's layer has as many cations as this one. What HSE06 adds to the blank is taken from a blank with eight. No cell was tested for whether bonds still join the silica to the hafnia.", "check_against_measurements": "At this dose the method failed its check. With La, Al and Y, mean shifts from the blank were 0.165 V off, where predicting no shift gives 0.166, though the three came out in the measured order. From the stack with no layer, which wasn't the check's zero, they were 0.05 V off. The measured values were interpolated or scaled from other doses, and the other elements and quantities are unchecked at this one. No measured shift was compared for Tc. Measured with Y alone, in other stacks: −0.14 V for 0.1 nm of its oxide, and −0.22 V for 0.7 nm (Zheng et al., IEEE Transactions on Electron Devices, 2022).", "limits": "There is no silicon channel, gate metal or fixed charge, and the layer was put at the interface by hand. The potentials have no explicit long-range electrostatics. PET-MAD's energies favour large dipoles more than r²SCAN's do, so it probably exaggerates differences between layers. The slab's free faces can set its gap. The melt's height is fixed by an assumed volume for each oxide, which the added thickness mostly repeats.", "note": "This is one small glass. Its step scatters from glass to glass by 0.6 to 1.2 V, depending on the layer, so only the mean of many is a prediction. A state's shares are as the DFT code divides it among the atoms, and another division would give other shares.", "zero_of_the_shifts": "The blank only adds HfO₂ to HfO₂, which should shift nothing, yet its vacuum step lies 0.21 ± 0.05 V from that of the stack with no layer, for an unknown cause. So the zero of these shifts is unsure by about that much, and those from the blank were mostly more negative than the measured ones.", "threshold_shift_of_all_cells_V": {"mean": -0.266, "standard_error": 0.083, "cells": 114, "mean_from_the_stack_with_no_layer": -0.044}, "r2SCAN": {"vacuum_step_hafnia_less_silica_eV": -2.089, "slab_gap_eV": 1.759, "highest_filled_state_shares": {"O": 0.96, "Si": 0.03, "Hf": 0.01, "Y": 0.0, "Tc": 0.0}, "lowest_empty_state_shares": {"O": 0.47, "Si": 0.01, "Hf": 0.01, "Y": 0.02, "Tc": 0.49}, "threshold_shift_V": 0.718, "largest_force_left_eV_per_angstrom": 0.092, "dopants": {"Tc": {"effective_coordination_number": 3.94, "oxygen_bond_angstrom": 1.731, "share_of_its_oxygens_on_Si": 0.12, "share_of_its_oxygens_on_Hf": 0.25}, "Y": {"effective_coordination_number": 4.71, "oxygen_bond_angstrom": 2.21, "share_of_its_oxygens_on_Si": 0.1, "share_of_its_oxygens_on_Hf": 0.7}}, "Si_O_Si_bridges": 42, "oxygens_on_one_Si": 12, "O_O_bonds": 0}, "structure_from_the_learned_potentials": {"cell_angstrom": [10.5, 10.5, 29.0], "elements": "O O O O O O O O O Si O O Si Si O Si Si Si O O O O O O O Si O O O O O Si O O O O O O O O O O Si Si Si O Si O O O Si O O O Si Si O O Si Si Si O Si O Si Si O O Si O Si Si O Hf O O O O O O O Hf Hf O O O Hf Hf O Hf O O O Hf Hf O Hf O O O Hf O O O O O O Hf O O O O Hf O O Hf O Hf Hf O O O O Hf O Hf O O O O O Hf O Hf Hf O Hf Hf O Hf O Hf O O O O O Y O Tc O O O O O Y Tc O", "tags": "10010001001010111010110111011000110111100011001000000010111011111011000022212112122111212112221111111212121121222111112212211211122222122122212211111111111111", "positions_angstrom": [[2.79, 2.715, 10.506], [7.977, 2.748, 7.044], [0.426, 9.484, 7.626], [0.98, 9.505, 11.452], [2.584, 2.646, 5.916], [4.185, 0.449, 6.378], [9.515, 9.741, 5.44], [1.602, 5.758, 10.031], [2.039, 4.202, 7.943], [7.746, 1.691, 8.24], [1.758, 1.026, 15.015], [6.371, 1.012, 7.783], [3.34, 1.967, 9.154], [0.568, 9.525, 6.0], [5.115, 1.437, 16.15], [5.085, 4.351, 9.322], [1.658, 5.836, 11.641], [9.56, 9.828, 8.414], [6.345, 10.024, 10.576], [1.297, 8.131, 5.502], [8.549, 6.066, 10.362], [4.232, 0.777, 9.726], [8.597, 4.931, 5.802], [9.367, 7.975, 12.079], [7.557, 1.861, 9.849], [2.171, 9.893, 14.928], [0.085, 3.268, 6.414], [8.242, 5.768, 13.036], [4.928, 4.143, 10.926], [8.351, 9.051, 7.659], [9.152, 0.88, 8.244], [5.559, 10.349, 7.036], [5.277, 6.207, 13.431], [1.348, 1.502, 12.292], [2.138, 6.81, 7.678], [2.592, 9.497, 13.406], [9.668, 8.997, 9.748], [6.845, 1.576, 12.246], [0.93, 3.26, 14.56], [9.245, 4.48, 8.386], [2.243, 1.184, 8.069], [7.773, 6.522, 7.754], [9.128, 6.375, 11.86], [2.438, 8.876, 11.904], [9.147, 3.828, 6.878], [1.614, 5.299, 5.62], [8.945, 0.766, 15.587], [8.038, 7.598, 5.417], [1.598, 0.23, 5.667], [6.657, 4.666, 9.013], [1.607, 3.85, 6.424], [4.051, 5.562, 8.936], [10.165, 6.702, 6.782], [6.602, 9.758, 5.896], [7.402, 0.721, 11.028], [1.216, 6.734, 6.343], [9.514, 2.742, 12.952], [2.251, 7.273, 12.073], [4.872, 9.824, 9.858], [2.69, 1.112, 6.499], [3.643, 3.505, 11.714], [9.704, 7.478, 17.758], [9.863, 9.296, 11.297], [3.729, 9.081, 10.856], [4.947, 10.363, 15.559], [8.066, 5.465, 8.934], [4.462, 3.033, 8.545], [8.855, 0.073, 11.51], [8.619, 6.443, 6.381], [5.19, 9.317, 8.268], [2.451, 5.576, 8.691], [8.099, 9.102, 6.047], [5.552, 3.934, 21.766], [4.083, 7.434, 23.153], [2.787, 2.187, 23.528], [4.596, 0.141, 18.775], [5.229, 9.184, 23.579], [3.929, 5.428, 19.221], [5.131, 0.08, 13.984], [8.082, 3.935, 21.576], [6.934, 5.69, 19.95], [6.669, 5.684, 22.057], [1.418, 2.187, 22.053], [9.291, 2.277, 19.171], [6.765, 3.854, 14.436], [4.251, 2.736, 12.989], [1.42, 9.186, 22.051], [0.31, 5.767, 17.805], [10.481, 2.184, 23.58], [2.744, 0.568, 19.381], [4.778, 5.199, 15.954], [2.788, 9.188, 23.526], [2.786, 5.69, 23.527], [4.083, 0.434, 23.156], [8.066, 3.838, 19.462], [6.773, 2.164, 19.976], [2.625, 3.927, 19.452], [7.549, 1.188, 15.002], [9.598, 9.392, 19.337], [9.304, 10.143, 16.664], [5.685, 1.96, 18.066], [2.833, 7.436, 21.569], [4.523, 7.826, 18.532], [5.228, 5.683, 23.578], [7.106, 7.501, 17.99], [8.037, 5.687, 23.532], [9.332, 5.424, 19.147], [5.896, 1.874, 13.867], [0.302, 3.936, 21.767], [1.97, 9.204, 19.765], [0.304, 7.436, 21.766], [10.481, 9.186, 23.579], [9.334, 7.435, 23.159], [1.43, 0.618, 17.767], [1.692, 7.326, 17.785], [5.957, 9.19, 18.191], [2.588, 4.651, 12.227], [0.344, 9.105, 17.529], [4.082, 3.933, 23.157], [8.083, 0.435, 21.574], [1.484, 5.677, 19.887], [8.039, 2.187, 23.533], [8.084, 7.434, 21.574], [1.073, 2.242, 16.61], [3.86, 2.531, 18.707], [6.67, 2.186, 22.058], [7.106, 0.498, 18.02], [7.064, 9.168, 19.966], [0.112, 5.651, 12.152], [2.832, 0.436, 21.57], [5.555, 0.436, 21.766], [9.335, 0.434, 23.157], [0.304, 0.435, 21.762], [1.418, 5.687, 22.053], [2.852, 7.28, 19.397], [5.229, 2.184, 23.583], [6.671, 9.185, 22.056], [8.43, 0.517, 19.506], [5.557, 7.434, 21.765], [9.333, 3.935, 23.16], [8.038, 9.188, 23.531], [8.438, 7.466, 19.401], [2.83, 3.936, 21.572], [10.48, 5.686, 23.581], [1.041, 9.026, 15.646], [1.492, 3.89, 17.714], [1.663, 2.172, 20.02], [9.176, 4.469, 14.434], [10.114, 5.194, 16.122], [5.986, 5.442, 14.735], [3.459, 9.818, 15.899], [9.92, 0.44, 14.183], [5.937, 9.312, 16.228], [6.694, 3.761, 17.91], [9.681, 2.155, 16.143], [5.702, 5.838, 18.087], [0.374, 1.862, 13.571], [7.16, 6.362, 15.531]]}, "structure_after_r2SCAN": {"cell_angstrom": [10.5, 10.5, 29.0], "elements": "O O O O O O O O O Si O O Si Si O Si Si Si O O O O O O O Si O O O O O Si O O O O O O O O O O Si Si Si O Si O O O Si O O O Si Si O O Si Si Si O Si O Si Si O O Si O Si Si O Hf O O O O O O O Hf Hf O O O Hf Hf O Hf O O O Hf Hf O Hf O O O Hf O O O O O O Hf O O O O Hf O O Hf O Hf Hf O O O O Hf O Hf O O O O O Hf O Hf Hf O Hf Hf O Hf O Hf O O O O O Y O Tc O O O O O Y Tc O", "tags": "10010001001010111010110111011000110111100011001000000010111011111011000022212112122111212112221111111212121121222111112212211211122222122122212211111111111111", "positions_angstrom": [[2.743, 2.719, 10.474], [7.977, 2.748, 7.044], [0.426, 9.484, 7.626], [0.941, 9.498, 11.406], [2.584, 2.646, 5.916], [4.185, 0.449, 6.378], [9.515, 9.741, 5.44], [1.572, 5.747, 10.012], [2.039, 4.202, 7.943], [7.746, 1.691, 8.24], [1.653, 0.986, 14.925], [6.371, 1.012, 7.783], [3.333, 1.971, 9.141], [0.568, 9.525, 6.0], [5.023, 1.401, 16.011], [5.083, 4.348, 9.316], [1.62, 5.832, 11.618], [9.56, 9.828, 8.414], [6.317, 10.027, 10.57], [1.297, 8.131, 5.502], [8.547, 6.092, 10.342], [4.22, 0.785, 9.729], [8.597, 4.931, 5.802], [9.336, 7.987, 12.081], [7.545, 1.871, 9.84], [2.076, 9.854, 14.844], [0.085, 3.268, 6.414], [8.178, 5.772, 12.974], [4.895, 4.129, 10.917], [8.351, 9.051, 7.659], [9.152, 0.88, 8.244], [5.559, 10.349, 7.036], [5.247, 6.252, 13.26], [1.303, 1.466, 12.24], [2.138, 6.81, 7.678], [2.54, 9.477, 13.345], [9.634, 8.976, 9.736], [6.804, 1.603, 12.205], [0.927, 3.246, 14.481], [9.245, 4.48, 8.386], [2.243, 1.184, 8.069], [7.773, 6.522, 7.754], [9.103, 6.395, 11.837], [2.4, 8.865, 11.841], [9.147, 3.828, 6.878], [1.614, 5.299, 5.62], [8.866, 0.723, 15.452], [8.038, 7.598, 5.417], [1.598, 0.23, 5.667], [6.657, 4.666, 9.013], [1.607, 3.85, 6.424], [4.051, 5.562, 8.936], [10.165, 6.702, 6.782], [6.602, 9.758, 5.896], [7.367, 0.724, 11.005], [1.216, 6.734, 6.343], [9.498, 2.758, 12.812], [2.214, 7.267, 12.035], [4.852, 9.827, 9.843], [2.69, 1.112, 6.499], [3.586, 3.504, 11.675], [9.578, 7.451, 17.656], [9.824, 9.295, 11.277], [3.693, 9.073, 10.81], [4.853, 10.327, 15.416], [8.066, 5.465, 8.934], [4.46, 3.03, 8.541], [8.814, 0.072, 11.481], [8.619, 6.443, 6.381], [5.19, 9.317, 8.268], [2.451, 5.576, 8.691], [8.099, 9.102, 6.047], [5.41, 3.879, 21.623], [3.94, 7.38, 23.01], [2.644, 2.133, 23.385], [4.476, 0.107, 18.665], [5.087, 9.129, 23.436], [3.786, 5.381, 19.096], [5.056, 0.057, 13.85], [7.94, 3.881, 21.433], [6.781, 5.641, 19.807], [6.526, 5.629, 21.914], [1.276, 2.132, 21.91], [9.134, 2.233, 19.033], [6.661, 3.873, 14.316], [4.152, 2.719, 12.954], [1.277, 9.131, 21.908], [0.167, 5.727, 17.69], [10.338, 2.129, 23.437], [2.611, 0.524, 19.241], [4.7, 5.288, 15.792], [2.645, 9.134, 23.383], [2.644, 5.635, 23.384], [3.94, 0.379, 23.013], [7.917, 3.796, 19.32], [6.618, 2.115, 19.832], [2.488, 3.874, 19.309], [7.47, 1.184, 14.907], [9.455, 9.359, 19.217], [9.22, 10.134, 16.562], [5.549, 1.912, 17.94], [2.69, 7.381, 21.426], [4.382, 7.782, 18.403], [5.085, 5.629, 23.436], [6.966, 7.447, 17.847], [7.894, 5.632, 23.39], [9.179, 5.374, 19.02], [5.803, 1.871, 13.794], [0.16, 3.882, 21.624], [1.817, 9.153, 19.601], [0.161, 7.382, 21.623], [10.338, 9.131, 23.436], [9.191, 7.381, 23.016], [1.303, 0.578, 17.638], [1.568, 7.264, 17.638], [5.816, 9.138, 18.047], [2.544, 4.651, 12.208], [0.24, 9.065, 17.435], [3.939, 3.878, 23.014], [7.94, 0.381, 21.431], [1.337, 5.624, 19.742], [7.896, 2.133, 23.391], [7.942, 7.38, 21.432], [0.993, 2.22, 16.496], [3.674, 2.474, 18.486], [6.527, 2.131, 21.916], [6.965, 0.446, 17.873], [6.916, 9.119, 19.821], [0.073, 5.657, 12.138], [2.69, 0.381, 21.427], [5.412, 0.381, 21.624], [9.193, 0.38, 23.014], [0.161, 0.381, 21.62], [1.275, 5.632, 21.91], [2.709, 7.225, 19.255], [5.087, 2.13, 23.44], [6.528, 9.13, 21.913], [8.279, 0.47, 19.364], [5.414, 7.38, 21.623], [9.19, 3.88, 23.017], [7.896, 9.133, 23.389], [8.286, 7.419, 19.262], [2.687, 3.881, 21.429], [10.337, 5.631, 23.438], [0.944, 8.986, 15.551], [1.36, 3.875, 17.586], [1.535, 2.125, 19.882], [9.078, 4.416, 14.316], [9.945, 5.134, 16.035], [5.93, 5.498, 14.58], [3.368, 9.812, 15.809], [9.825, 0.414, 14.042], [5.826, 9.262, 16.087], [6.54, 3.719, 17.779], [9.618, 2.129, 15.966], [5.546, 5.794, 17.953], [0.314, 1.86, 13.5], [7.114, 6.421, 15.349]]}, "run_times": ["melt and quench of 2 cells with the learned potential PET-MAD, 64 runs (158 atoms): 2,080 to 5,128 s each on 4 vCPUs (AMD EPYC, Intel Xeon).", "r²SCAN relaxation, 128 runs (158 atoms): 125 to 677 s each on 16 vCPUs (AMD EPYC, Intel Xeon).", "HSE06 single point, 3 runs (158 atoms): 720 to 1,061 s each on 16 vCPUs (AMD EPYC)."]}